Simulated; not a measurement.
{"defect": "a vacancy of O", "place": "1.2 Å into the amorphous HfSiO₄ from interface 2, the lower (001) face of Si under HfSiO₄", "stack": "HfSiO₄ on Si(001)", "series": ["the O vacancy in a stack of HfSiO₄ on Si(001), by its depth at interface 2, the lower (001) face of Si under HfSiO₄"], "model": "The clean cell has 234 atoms and is 10.9 × 10.9 Å in the plane. It repeats 17 Å of Si and 16 Å of amorphous HfSiO₄, with no vacuum. The cell is a periodic stack of 17 Å of Si(001), at its own r²SCAN lattice in the plane, and 16 Å of amorphous HfSiO₄, of about 5.5 g/cm³. The channel's two faces have 24 Si–O and 4 Si–H bonds, and 2 Si–Si between their own atoms. The film has just enough oxygen to close every shell. The learned potentials NEP89 and PET-MAD melted the film and cooled it over about 160 ps, with restraints that kept the faces' chosen bonds, the layers and a small dipole, and kept it from crystallising. It was chosen from several such quenches for a clean gap and a weak field in the channel, in r²SCAN. r²SCAN made and undid 24 defects in it, to let it settle, and relaxed its atoms and its period. A real interface has many local structures, and this is only one model.", "method": "Plane-wave PAW DFT in our DFT code, with waves that fade out about a cutoff of 510 eV and end at 561, the one k-point (¼, ¼, ¼) and 0.01 eV of Gaussian smearing. The meta-GGA r²SCAN and the screened hybrid HSE06 each relaxed all the atoms, at a fixed lattice. The learned potential PET-MAD, which knows no charge, relaxed 40 starts near this site and proposed 9 forms. Rough neutral single points, and then the relaxed states' orbitals, suggested which charges could be stable with the Fermi level between about -1.6 and 2.6 eV on HSE06's scale below. No charge past ±4 was tried, nor past ±2 in a cell that differs from the clean one only by an O atom or an added H. r²SCAN relaxed the likeliest forms, and some that were built by rule, with the charge +2, +1, 0, −1 or −2. In each charge that it held, it also relaxed any new form among the lowest two that another learned potential found from those forms and 32 or more distortions. That search had two rounds, whose starts and forms are counted together, repeats included. The second had more and other distortions, and handed up to twice as many forms to r²SCAN. HSE06 relaxed the lowest of them and further starts, with the charge +2, +1, 0 or −1. Each charge's lowest state was then solved again, in every functional, with a free spin and a search for lower electronic states. A charge counts only if it stays at the defect. Its periodic images are removed by this study's own solution of Komsa and Pasquarello's model, with a Gaussian charge and a fitted dipole between layers of calculated permittivity, lined up at the far atoms. As a check, HSE06 relaxed each state again in a cell of twice the area, without that search. A layer's band edges are calculated apart, in the same functional on a k-mesh, and lined up by the potential at its inner atoms. They are the bulk material's, and lack a thin layer's confinement, though a monolayer's are those of the lone sheet. A crystal's have r²SCAN's shift from spin–orbit coupling, which nothing else has, and a glass's lie in the tails of its bands. No energy has vibrations or temperature.", "known_errors": "Against 10 measured levels of dangling bonds at Si and SiC under SiO₂, HSE06 was 0.58 eV off on average (28% of the gap). That failed our check, as it did no better between like cases than predicting no change. On Si its +1/0 levels were on average 0.31 eV too low (28%), and its 0/−1 levels 0.13 eV too high (12%). On SiC those of a C adatom over a second-layer C, which may not be the measured centre, were 2.01 eV too high (62%). Against 46 measured levels of main-group defects in bulk crystals, placed in the middle of such stacks' channels, HSE06 gave a value for 43, and was 0.13 eV off on average (7% of the gap). That missed our marks, but beat predicting no change between like cases. Against 24 measured levels of transition metals placed likewise, HSE06 was 0.18 eV off on average (13% of the gap). That passed our check. Against 9 measured levels in insulators, which are less surely assigned, HSE06 gave a value for 7, and was 0.54 eV off on average (8% of the insulator's calculated gap), mostly too low. That missed our marks, but beat predicting no change between like cases. Against 36 measured valence offsets at insulators, HSE06 was 0.73 eV off on average (36% of their size), mostly too low. That missed our marks, but beat predicting no change between like cases. HSE06's isotropic hyperfine couplings were a median of 22% from 9 measured ones. That missed our marks, but beat predicting no change between like cases. A 4×4 k-mesh moved r²SCAN's formation energies of seven defects by up to 0.03 eV (about 1%) in a stack on Si that is 12 Å wide, and a Si vacancy's by 0.18 eV (about 5%) in one of 11 Å. The search for forms had one round unless the method says two, and it can miss a lower one, above all in a glass. After one round, a harder search put some charge over 0.1 eV lower in r²SCAN in 18 of 70 random defects, by 0.55 eV on average (19% of those formation energies) and up to 1.3. After two, a third round did so in 8 of 50 others, by 0.47 eV on average (23% of those formation energies) and up to 1.0. A state with fewer than two unpaired electrons had our DFT code's light search for lower electronic states, and its standard one lowered none of 180 such states. In 139 defects, VASP's r²SCAN levels on the same structures differed by 0.02 eV on average (0.8% of the first layer's HSE06 gap).", "notes": ["A cell of twice the area moves HSE06's energy of charge +2 by +0.30 eV, so the values aren't converged to better than that.", "No vacancy was annealed. An ionic glass can close up around an ionised one, so charge +2 may reach lower forms, which would raise its levels. In two bulk cells of amorphous IGZO, anneals gained 0.5 to 0.9 eV, though much of that may have been the glass's own ageing.", "The defect may have further levels in its own layer's wider gap, since a charge whose orbital lies in the bands of Si can't be kept on it here.", "At a level outside the gap of Si, one of the two charges would in time give its carrier to those bands. It stays at the defect here, since this thin cell's gap is wider or its own atoms hold it."], "conventions": "Edges, levels and orbitals count from each functional's own valence edge of Si, where that layer comes nearest to the defect. A formation energy has the Fermi level there, and exchanges atoms with O₂ molecules. Atoms keep their numbers in the clean stack. The near atoms' places count from the defect's centre, with z across the layers. Each is at its periodic image nearest that, so a bond may cross the cell's edge. An IAO charge is an atom's charge in our DFT code's intrinsic atomic orbitals. A distortion includes any shift of whole layers against each other, which so small a cell can exaggerate.", "the_site_in_the_clean_stack_in_HSE06": {"atoms": [{"atom": "O125", "bonds_angstrom": ["Si 1.638", "Hf 1.943"], "bond_angles_degrees": [155.5], "iao_charge": -0.8}], "distances_between_its_neighbours_angstrom": [3.5]}, "band_edges_eV": {"HSE06": {"Si": {"valence": 0.0, "conduction": 1.13}, "amorphous HfSiO₄": {"valence": -3.31, "conduction": 2.59}}, "HISS": {"Si": {"valence": 0.0, "conduction": 1.41}, "amorphous HfSiO₄": {"valence": -3.75, "conduction": 2.99}}, "TASK": {"Si": {"valence": 0.0, "conduction": 1.0}, "amorphous HfSiO₄": {"valence": -3.06, "conduction": 2.66}}, "r²SCAN": {"Si": {"valence": 0.0, "conduction": 0.76}, "amorphous HfSiO₄": {"valence": -2.76, "conduction": 1.99}}, "G₀W₀ from HSE06, in the bulk crystal, on HSE06's scale, with no like correction to the defect's levels": {"known_error": "G₀W₀'s edges aren't shown to be better than the hybrids'. It has no vertex terms or vibrations, its gap of Si is 1.41 eV, or 26% over the 1.12 measured at room temperature, and a start from r²SCAN made seven crystals' gaps 6 to 15% narrower.", "Si": {"valence": -0.55, "conduction": 0.86}}}, "lowest held charges as the Fermi level rises through the gap of Si": {"HSE06": ["0"], "HISS": ["0"], "TASK": ["0"], "r²SCAN": ["0"]}, "charge_transition_levels": [{"charges": "+2/+1", "eV": {"HSE06": 0.02, "HISS": 0.08, "TASK": -0.32, "r²SCAN": -0.29}, "against Si": {"in the gap": ["HSE06", "HISS"], "under the valence edge": ["TASK", "r²SCAN"]}, "in_HSE06": {"both_charges_can_be_the_lowest": false, "note": "The two charges differ in their bonds, so the distortion and any relaxation energy include that rebonding, which may have a barrier.", "from the edges of Si, eV": {"over_valence": 0.02, "under_conduction": 1.11}, "from the edges of amorphous HfSiO₄, eV": {"over_valence": 3.33, "under_conduction": 2.57}, "at the fixed atoms of charge +2": {"vertical_level_eV": 0.63, "relaxation_energy_eV": 0.61}, "eV in a cell of twice the area": -0.23}}, {"charges": "+2/0", "eV": {"HSE06": -0.15, "HISS": -0.01, "TASK": -0.53, "r²SCAN": -0.42}, "against Si": {"under the valence edge": ["HSE06", "HISS", "TASK", "r²SCAN"]}, "in_HSE06": {"both_charges_can_be_the_lowest": true, "mass_weighted_distortion_angstrom_root_u": 19.3, "note": "The two charges differ in their bonds, so the distortion and any relaxation energy include that rebonding, which may have a barrier.", "from the edges of Si, eV": {"over_valence": -0.15, "under_conduction": 1.27}, "from the edges of amorphous HfSiO₄, eV": {"over_valence": 3.16, "under_conduction": 2.74}, "eV in a cell of twice the area": -0.3}}, {"charges": "+1/0", "eV": {"HSE06": -0.31, "HISS": -0.1, "TASK": -0.74, "r²SCAN": -0.56}, "against Si": {"under the valence edge": ["HSE06", "HISS", "TASK", "r²SCAN"]}, "in_HSE06": {"both_charges_can_be_the_lowest": false, "mass_weighted_distortion_angstrom_root_u": 8.3, "that without the shift of the whole Si against the rest": 7.4, "note": "The two charges differ in their bonds, so the distortion and any relaxation energy include that rebonding, which may have a barrier.", "from the edges of Si, eV": {"over_valence": -0.31, "under_conduction": 1.44}, "from the edges of amorphous HfSiO₄, eV": {"over_valence": 2.99, "under_conduction": 2.91}, "at the fixed atoms of charge +1": {"vertical_level_eV": 0.78, "relaxation_energy_eV": 1.1}, "eV in a cell of twice the area": -0.36}}], "U = E(q+1) + E(q−1) − 2E(q), in eV, by q": {"+1": {"HSE06": -0.33, "HISS": -0.18, "TASK": -0.42, "r²SCAN": -0.27}}, "charge_states": [{"charge": "+2", "formation_energy_eV": {"HSE06": 6.04, "HISS": 6.16, "r²SCAN": 6.74}, "in_HSE06": {"net_spin_moment_mu_B": 0, "atoms": [{"atom": "Si7", "bonds_angstrom": {"O116": 1.628, "Si15": 2.292, "Si10": 2.301}, "bond_angles_degrees": [114.3, 116.2, 124.3], "iao_charge": 0.79, "iao_charge_in_the_clean_stack": 1.05}, {"atom": "Hf225", "bonds_angstrom": {"O130": 1.94, "O131": 2.023, "O176": 2.097, "O188": 2.16, "O200": 2.181}, "iao_charge": 1.74, "iao_charge_in_the_clean_stack": 1.69}, {"atom": "O130", "bonds_angstrom": {"Si199": 1.653, "Hf225": 1.94}, "bond_angles_degrees": [162.6], "iao_charge": -0.81, "iao_charge_in_the_clean_stack": -0.84}, {"atom": "Hf208", "bonds_angstrom": {"O194": 1.928, "O189": 1.94, "O181": 2.01, "O200": 2.054, "O131": 2.343}, "iao_charge": 1.68, "iao_charge_in_the_clean_stack": 1.68}, {"atom": "O148", "bonds_angstrom": {"Si228": 1.616, "Hf218": 2.08}, "bond_angles_degrees": [105.3], "iao_charge": -0.88, "iao_charge_in_the_clean_stack": -0.85}], "distances_across_the_defect_angstrom": {"Si7–Hf225": 4.67}, "new_bonds_angstrom": {"O188–Hf225": 2.16}, "broken_bonds_angstrom": {"O130–Hf208": 3.26, "O148–Hf225": 3.16}, "largest_move_of_a_host_atom_angstrom": {"within 5 Å": 0.95, "beyond": 0.64}, "localised_orbitals": [{"eV": 0.66, "spin": "both", "filling": 0.0, "share_on_the_near_atoms": 0.62, "largest_shares": {"Si7": 0.4}}], "included_correction_for_periodic_images_eV": 0.13, "near_atoms_angstrom": {"O130": [1.11, -0.95, -1.62], "Si7": [-0.45, 0.45, 2.21], "O116": [-1.45, 1.36, 1.3], "Hf225": [-0.14, 0.28, -2.44], "O176": [-2.19, 0.31, -2.0], "O124": [2.29, -2.05, 0.42], "O188": [0.49, 2.31, -2.08], "Si199": [2.5, -1.7, -1.14], "O148": [-1.75, -2.28, -1.54], "Si15": [1.39, 1.52, 3.06], "Si10": [-1.45, -1.37, 3.19], "H126": [2.66, 2.74, 0.42], "H120": [-2.19, -3.26, 0.81], "Si4": [-2.62, 2.49, 1.81], "O173": [3.74, -0.65, -1.4], "O200": [1.6, 0.83, -3.64], "Si140": [1.83, 2.33, -3.08], "O131": [-0.26, -0.6, -4.26], "Hf218": [-3.26, -1.45, -2.7], "Si228": [-1.68, -3.84, -1.97], "Hf208": [2.02, -0.85, -4.74], "O194": [1.61, -2.67, -4.26], "O181": [3.9, -0.77, -4.03], "O189": [1.68, -0.92, -6.65]}}, "change of HSE06's formation energy in a cell of twice the area, eV": 0.3, "higher_forms_without_the_electronic_search": {"HSE06": [{"eV_higher": 0.08, "net_spin_moment_mu_B": 0, "broken_bonds_angstrom": {"O130–Hf208": 3.24}}], "r²SCAN": [{"eV_higher": 0.06, "net_spin_moment_mu_B": 0, "broken_bonds_angstrom": {"O130–Hf208": 3.2}}]}}, {"charge": "+1", "formation_energy_eV": {"HSE06": 6.05, "HISS": 6.24, "r²SCAN": 6.45}, "in_HSE06": {"net_spin_moment_mu_B": 1, "atoms": [{"atom": "Si7", "bonds_angstrom": {"O116": 1.666, "Si10": 2.367, "Si15": 2.372}, "bond_angles_degrees": [108.2, 108.3, 110.9], "iao_charge": 0.47, "iao_charge_in_the_clean_stack": 1.05}, {"atom": "Hf225", "bonds_angstrom": {"O130": 1.918, "O131": 2.025, "O176": 2.108, "O148": 2.14, "O200": 2.17}, "iao_charge": 1.69, "iao_charge_in_the_clean_stack": 1.69}, {"atom": "O130", "bonds_angstrom": {"Si199": 1.625, "Hf225": 1.918}, "bond_angles_degrees": [164.1], "iao_charge": -0.8, "iao_charge_in_the_clean_stack": -0.84}, {"atom": "Hf208", "bonds_angstrom": {"O194": 1.93, "O189": 1.962, "O181": 1.987, "O200": 2.209, "O131": 2.256}, "iao_charge": 1.67, "iao_charge_in_the_clean_stack": 1.68}], "distances_across_the_defect_angstrom": {"Si7–Hf225": 3.99}, "broken_bonds_angstrom": {"O130–Hf208": 3.02}, "largest_move_of_a_host_atom_angstrom": {"within 5 Å": 0.4, "beyond": 0.25}, "hirshfeld_spins": {"Si7": 0.49, "Hf225": 0.1}, "hyperfine_couplings_MHz": [{"atom": "Si7", "isotope": "Si-29", "isotropic": -251.4, "principal_values": [-361.0, -198.1, -195.1]}, {"atom": "O116", "isotope": "O-17", "isotropic": -45.4, "principal_values": [-62.2, -37.4, -36.6]}, {"atom": "Hf225", "isotope": "Hf-177", "isotropic": 48.2, "principal_values": [44.9, 45.6, 54.2]}, {"atom": "Si15", "isotope": "Si-29", "isotropic": -21.2, "principal_values": [-35.7, -14.8, -13.1]}], "localised_orbitals": [{"eV": 0.77, "spin": "down", "filling": 0.0, "share_on_the_near_atoms": 0.76, "largest_shares": {"Si7": 0.39, "Hf225": 0.1, "Si15": 0.06, "Si10": 0.06}}, {"eV": 1.66, "spin": "up", "filling": 0.0, "share_on_the_near_atoms": 0.39, "largest_shares": {"Hf225": 0.25}}, {"eV": 1.76, "spin": "down", "filling": 0.0, "share_on_the_near_atoms": 0.35, "largest_shares": {"Hf225": 0.23}}], "included_correction_for_periodic_images_eV": 0.02, "near_atoms_angstrom": {"Si7": [-0.4, 0.35, 1.69], "Hf225": [-0.39, -0.36, -2.23], "O116": [-1.58, 1.4, 1.16], "O130": [1.12, -1.42, -1.69], "O176": [-2.37, 0.32, -1.97], "O124": [2.25, -2.15, 0.49], "O148": [-1.6, -2.07, -1.78], "Si199": [2.53, -1.92, -1.07], "O200": [1.23, 0.73, -3.17], "Si15": [1.24, 1.51, 2.96], "Si10": [-1.42, -1.25, 3.1], "O188": [0.81, 3.0, -1.99], "H126": [2.62, 2.84, 0.39], "H120": [-2.22, -3.16, 0.79], "O173": [3.67, -0.77, -1.32], "Si4": [-2.65, 2.51, 1.8], "Si140": [1.79, 2.27, -3.02], "O131": [-0.4, -0.81, -4.2], "Hf208": [1.82, -0.87, -4.58], "O194": [1.63, -2.76, -4.25], "O181": [3.69, -0.65, -3.94], "O189": [1.63, -0.94, -6.53]}}, "change of HSE06's formation energy in a cell of twice the area, eV": 0.05, "higher_forms_without_the_electronic_search": {"r²SCAN": [{"eV_higher": 0.05, "net_spin_moment_mu_B": 1, "new_bonds_angstrom": {"O188–Hf225": 2.18}, "broken_bonds_angstrom": {"O130–Hf208": 3.08, "O148–Hf225": 3.08}}]}}, {"charge": "0", "formation_energy_eV": {"HSE06": 5.74, "HISS": 6.14, "r²SCAN": 5.9}, "in_HSE06": {"net_spin_moment_mu_B": 0, "atoms": [{"atom": "Si7", "bonds_angstrom": {"O116": 1.705, "Si10": 2.468, "Si15": 2.481, "Hf225": 3.111}, "bond_angles_degrees": [92.8, 93.4, 101.1, 105.4, 124.2, 134.3], "iao_charge": 0.24, "iao_charge_in_the_clean_stack": 1.05}, {"atom": "Hf225", "bonds_angstrom": {"O130": 1.949, "O148": 2.134, "O176": 2.139, "O200": 2.141, "O131": 2.265, "Si7": 3.111}, "iao_charge": 1.62, "iao_charge_in_the_clean_stack": 1.69}], "distances_across_the_defect_angstrom": {"Si7–Hf225": 3.11}, "new_bonds_angstrom": {"Si7–Hf225": 3.11}, "largest_move_of_a_host_atom_angstrom": {"within 5 Å": 0.37, "beyond": 0.09}, "localised_orbitals": [{"eV": 2.12, "spin": "both", "filling": 0.0, "share_on_the_near_atoms": 0.54, "largest_shares": {"Hf225": 0.32, "Si7": 0.07}}], "included_correction_for_periodic_images_eV": -0.02, "near_atoms_angstrom": {"Si7": [-0.45, 0.33, 1.18], "Hf225": [-0.35, -0.34, -1.86], "O116": [-1.74, 1.43, 0.98], "O130": [1.18, -1.54, -1.82], "O176": [-2.38, 0.32, -1.9], "O148": [-1.59, -2.06, -1.67], "O124": [2.17, -2.18, 0.48], "O200": [1.18, 0.75, -2.88], "Si15": [1.11, 1.43, 2.76], "Si199": [2.55, -1.98, -1.06], "Si10": [-1.37, -1.17, 2.9], "O188": [0.87, 3.18, -1.97], "H126": [2.6, 2.92, 0.34], "O173": [3.71, -0.82, -1.22], "H120": [-2.32, -3.2, 0.75], "Si4": [-2.7, 2.53, 1.77], "Si140": [1.78, 2.27, -2.93], "O131": [-0.41, -0.74, -4.08]}}, "change of HSE06's formation energy in a cell of twice the area, eV": 0.01, "higher_forms_without_the_electronic_search": {"HSE06": [{"eV_higher": 0.04, "net_spin_moment_mu_B": 0, "new_bonds_angstrom": {"Si7–Hf225": 2.95}, "broken_bonds_angstrom": {"O200–Hf208": 3.39}}], "r²SCAN": [{"eV_higher": 0.05, "net_spin_moment_mu_B": 0, "new_bonds_angstrom": {"Si7–Hf225": 2.94}, "broken_bonds_angstrom": {"O200–Hf208": 3.35}}]}}], "charges_tried_and_not_held": {"HSE06": {"−1": "an electron lay in the stack's own empty states, wholly or in part"}, "r²SCAN": {"−1": "an electron lay in the stack's own empty states, wholly or in part", "−2": "an electron lay in the stack's own empty states, wholly or in part"}}, "agreement_of_the_functionals": {"formation_energies_of_one_sign": "3 of 3"}, "run_times": ["r²SCAN relaxation in our DFT code, 17 runs (233 to 234 atoms): 97 to 630 s each on 16 vCPUs (AMD EPYC, AMD EPYC 9755, Intel Xeon, Intel Xeon 6975P-C).", "search of the defect's forms with the learned potential PET-MAD, 2 runs (233 atoms): 288 to 405 s each on 16 vCPUs (AMD EPYC).", "r²SCAN single point with a search for lower states in our DFT code, 4 runs (233 to 234 atoms): 191 to 792 s each on 16 vCPUs (AMD EPYC, Intel Xeon).", "r²SCAN rough single points on the proposed forms in our DFT code, 3 runs (233 atoms): 53 to 316 s each on 16 vCPUs (Intel Xeon, Intel Xeon 6975P-C).", "relaxations with a learned potential, and not DFT, 6 runs (233 atoms): 4 to 9 s each on one shared H100.", "HSE06 relaxation in our DFT code, 7 runs (233 to 234 atoms): 419 to 1,877 s each on 16 vCPUs (AMD EPYC, Intel Xeon).", "HSE06 single point with a search for lower states in our DFT code (234 atoms): 46 s on one H200.", "HSE06 relaxation in our DFT code, 4 runs (233 to 467 atoms): 37 to 98 s each on one H100.", "HSE06 single point with a search for lower states in our DFT code, 5 runs (233 atoms): 837 to 1,630 s each on 32 vCPUs (AMD EPYC, AMD EPYC 9755, Intel Xeon).", "HISS single point with a search for lower states in our DFT code, 3 runs (233 atoms): 880 to 1,988 s each on 32 vCPUs (AMD EPYC, Intel Xeon).", "HISS single point with a search for lower states in our DFT code (234 atoms): 94 s on one H100.", "TASK single point with a search for lower states in our DFT code, 4 runs (233 to 234 atoms): 209 to 645 s each on 16 vCPUs (AMD EPYC, Intel Xeon).", "HSE06 relaxation in our DFT code (468 atoms): 43 s on one H200."]}